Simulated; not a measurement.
{"formula": "Cu3POSe3", "space_group": "Cm", "property": "quasiparticle band gap", "method": {"name": "G₀W₀ from r²SCAN with the DFT code's correction for the incomplete basis, without phonons or spin–orbit coupling, but for the values that name the coupling", "program": "The DFT code, with the basis correction from", "known_error": "In our tests on 40 compounds of Cu, G₀W₀ from r²SCAN with the basis correction and the self-energy's diagonal alone missed 26 measured band gaps by 0.3 eV on average (by 14% in the median) and by 0.8 at worst, and was too wide in 6 and too narrow in 20. It lay from 0.19 eV below to 0.78 eV above the 14 measured optical gaps, which excitons can lower, and differed from them by 7% in the median. Spin–orbit coupling was included in those tests."}, "notes": ["For the gap with spin–orbit coupling, each band edge is moved as the coupling moves it in r²SCAN.", "Coordinates of k are in the reciprocal axes of the conventional cell.", "The remaining notes are on the crystal's structure and ground state.", "r²SCAN binds monovalent Cu in oxides too weakly against divalent Cu and the metal, by about 0.1 eV for each Cu atom in our test against measurement. So it makes Cu₂O unstable against CuO and Cu, though the real one is stable."], "values": {"band_gap_eV": 1.21, "gap_type": "indirect", "valence_top_at": "zone-boundary point k = (1, 0, −0.5)", "conduction_bottom_at": "Γ", "least_direct_gap_eV": 1.54, "least_direct_gap_at": "zone-boundary point k = (1, 0, −0.5)", "numerical_error_eV": 0.25, "quasiparticle_weight_at_valence_top": 0.72, "quasiparticle_weight_at_conduction_bottom": 0.76, "gap_between_the_same_states_in_r²SCAN_eV": 0.49, "gap_between_the_same_states_with_bare_exchange_eV": 8.0, "band_gap_with_spin_orbit_eV": 1.21, "least_direct_gap_with_spin_orbit_eV": 1.54}, "structure": {"cell": {"a": 8.215, "b": 7.454, "c": 6.353, "beta": 129.07}, "sites": [["Cu", "2a", 0, 0, 0], ["Cu", "4b", 0.1694, 0.282, 0.5932], ["P", "2a", 0.6441, 0, 0.1264], ["O", "2a", 0.5835, 0, 0.31], ["Se", "2a", 0.9981, 0, 0.364], ["Se", "4b", 0.0346, 0.264, 0.8372]], "relaxed_in": "r²SCAN", "starting_structure": "a calculated one from the Open Quantum Materials Database"}, "ground_state": {"method": "r²SCAN", "program": "dft", "energy_above_hull_meV_per_atom": 122, "band_gap_eV": 0.49, "magnetic_order": "none"}, "notes_on_the_results": {"notes": ["On 96 k-points, with the screening and the empty bands cut off at 100 eV, G₀W₀'s gap is an unconverged 0.94 eV between the final edge states. Extrapolating the mesh, from 36 and 96 points, changes that by 0.00 eV. The DFT code's own correction for the incomplete basis, taken from two further runs on that finer mesh, one without it and one with it and with the program's own choice of bands and screening cutoff, changes it by +0.26 eV. The numerical error is about ±0.25 eV, mostly from the basis. The basis's share of that error isn't measured for this crystal, but is taken as 40% of the correction, and at least 0.25 eV.", "The compact d levels of Cu converge very slowly with the basis in GW, so where they form a band edge, the gap rests on the DFT code's correction for that basis, and may be off by a few tenths of an eV.", "Spin–orbit coupling changes r²SCAN's gap by under 0.02 eV.", "As is usual, this G₀W₀ takes only the self-energy's diagonal, and linearises the quasiparticle equation. The weights Z are from the runs without the basis correction.", "The DFT code gives the quasiparticle levels and their correction for the basis, and our own scripts extrapolate them in k-points and interpolate them onto a denser mesh of k-points."]}, "run_times": {"this_property": ["G₀W₀@r²SCAN quasiparticle energies with their ground state (8 atoms, 36 k-points, 401 bands, 100 eV screening cutoff): 76 s on 4 vCPUs (Intel Xeon).", "G₀W₀@r²SCAN quasiparticle energies with their ground state (8 atoms, 96 k-points, 401 bands, 100 eV screening cutoff): 45 s on 16 vCPUs (AMD EPYC).", "r²SCAN single point with band energies (8 atoms, 150 k-points, bands at 41 k-points): 34 s on 4 vCPUs (Intel Xeon).", "G₀W₀@r²SCAN quasiparticle energies without the basis correction, with their ground state (8 atoms, 96 k-points, 401 bands, 100 eV screening cutoff): 2.7 min on 4 vCPUs (Intel Xeon).", "G₀W₀@r²SCAN quasiparticle energies with the basis correction, with their ground state (8 atoms, 96 k-points, 273 bands, 100 eV screening cutoff): 3.4 min on 4 vCPUs (Intel Xeon).", "r²SCAN+SOC single point with band energies (8 atoms, 5×5×5 k-mesh, with a search for the band edges over many further k-points): 16 s on 16 vCPUs (AMD EPYC).", "Together these used 48 vCPU-minutes."]}}